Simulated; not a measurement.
{"formula": "BaAg2AlS4", "space_group": "I222", "property": "relaxed structure and formation energy", "method": {"name": "r²SCAN", "program": "dft", "known_error": "On compounds other than oxides and halides in our tests, it missed measured formation enthalpies by 0.06 eV per atom and volumes by 1.6% on average. Its competing phases and elements may have used any of our builds. Put on one zero, their energies agreed within 0.13 meV per atom in nine of ten, but about one magnetic run in fifty ended in another state."}, "notes": ["The hull is built from a list of measured and predicted phases of these elements, in the same method. Most of those were relaxed by a learned potential and then loosely by DFT, which in a few left the potential's cell as it was.", "In our tests the cohesive energies of 22 transition metals missed by 0.4 eV per atom on average, and a compound carries its elements' errors in proportion.", "The states at the Fermi level are averaged over about 0.1 eV.", "Our list of phases has no other structure of this formula, so none was compared."], "values": {"formation_energy_eV_per_atom": -1.112, "energy_above_hull_meV_per_atom": 15, "cohesive_energy_eV_per_atom": 4.01, "band_gap_eV": 0.0, "states_at_fermi_level_per_eV_per_atom": 0.42, "unenhanced_sommerfeld_coefficient_mJ_per_K2_per_mol_of_atoms": 0.98, "density_g_per_cm3": 4.6, "volume_Å3_per_atom": 22.92, "magnetic_order": "none", "dimensions_of_bonding": 3, "is_polar": false, "nearest_neighbours_Å": {"Al–S": 2.26, "Ag–S": 2.47, "Ba–S": 3.22}, "neighbours": {"Ag": "4 S (2 at 2.47 and 2 at 2.71 Å) and 1 Ag at 3.19 Å [AgS₄, with angles of 92, 94, 133 and 165°]", "Ba": "8 S (4 at 3.22 and 4 at 3.26 Å) [BaS₈ triangular dodecahedron]", "Al": "4 S at 2.26 Å [AlS₄ tetrahedron]", "S": "1 Al at 2.26 Å, 2 Ag at 2.47 and 2.71 Å and 2 Ba at 3.22 and 3.26 Å"}, "shortest_distances_of_other_pairs_Å": {"Ag–Al": 3.72, "Ag–Ba": 3.8, "Ba–Al": 3.95}, "lowest_mixture_of_other_formulas": [{"formula": "BaAg8S5", "space_group": "P2_1/m", "share_of_atoms": 0.438, "formation_energy_eV_per_atom": -0.473, "structure_is_from": "the Materials Project"}, {"formula": "BaAl2S4", "space_group": "Cccm", "share_of_atoms": 0.438, "formation_energy_eV_per_atom": -1.736, "structure_is_by_analogy": true}, {"formula": "BaS3", "space_group": "P-42_1m", "share_of_atoms": 0.125, "formation_energy_eV_per_atom": -1.282, "structure_is_from": "the Materials Project"}], "energy_above_that_mixture_meV_per_atom": 15}, "structure": {"cell": {"a": 6.718, "b": 6.906, "c": 7.905}, "sites": [["Ag", "4i", 0, 0, 0.298], ["Ba", "2b", 0.5, 0, 0], ["Al", "2d", 0, 0.5, 0], ["S", "8k", 0.1939, 0.3073, 0.1611]], "relaxed_in": "r²SCAN", "before_relaxation": {"source": "a calculated one from the Alexandria database", "space_group": "I222", "cell": {"a": 6.752, "b": 6.945, "c": 7.997}, "sites": [["Ag", "4i", 0, 0, 0.2936], ["Ba", "2b", 0.5, 0, 0], ["Al", "2d", 0, 0.5, 0], ["S", "8k", 0.1933, 0.3077, 0.1613]]}}, "notes_on_the_results": {"notes": ["DFT reaches this structure both by itself and after a learned potential has taken the relaxation's first steps. No distortion of lower symmetry was looked for, except any that an order of spins or orbitals brings, so the crystal may be unstable against one.", "Through its 4 S, Ag shares edges with 4 Ba, and corners with 4 Ag (Ag–S–Ag 140°) and 4 Al. Through its 8 S, Ba shares edges with 8 Ag and 2 Al, and corners with 8 Ba and 4 Al. Through its 4 S, Al shares edges with 2 Ba, and corners with 8 Ag and 4 Ba.", "The formation energy is relative to fcc Ag, bcc Ba, fcc Al and orthorhombic S₈.", "No lower state came from starting with parallel or opposed spins."]}, "run_times": {"relaxation_and_ground_state": ["The learned potential PET-MAD, first guess at the structure, which DFT may not use (8 atoms): 15 s on 4 vCPUs (AMD EPYC).", "r²SCAN single point, 10 runs (8 atoms): from 6 s (6×6×6 k-mesh, light settings) to 24 s (192 k-points, spin-polarised, light settings) on 4 vCPUs (AMD EPYC), summing to 2.7 min.", "r²SCAN single point, 4 runs (16 atoms, spin-polarised, light settings): from 10 s (96 k-points) to 13 s (108 k-points) on 16 vCPUs (AMD EPYC), summing to 45 s.", "r²SCAN relaxation (8 atoms, 6×6×6 k-mesh, 9 steps): 18 s on 16 vCPUs (AMD EPYC).", "r²SCAN relaxation (8 atoms, 96 k-points, 5 steps): 17 s on 4 vCPUs (AMD EPYC).", "r²SCAN single point with band energies (8 atoms, 256 k-points, bands at 244 k-points): 18 s on 16 vCPUs (AMD EPYC).", "Together these used 35 vCPU-minutes."]}}